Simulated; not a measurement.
{"formula": "Mn7GaN2", "space_group": "P4/mmm", "property": "magnetic moments under pressure", "method": {"name": "r²SCAN, from cells of slightly less and more volume with the shape and atoms relaxed, at 0 K", "program": "dft", "known_error": "In our tests of r²SCAN on three strongly magnetic metals, the net moment's fall with pressure was within 12% of the measured one in two of them, but three times too small in YFe₂, and in 29 crystals whose d ln m/d ln V was 1 or more, another meta-GGA found no magnetic order in half, and typically differed by a factor of two in the rest."}, "notes": ["r²SCAN can give V, Cr or Mn moments that are too large, or that the real metal lacks, and may then make it far too soft. In one test, on ten metals in which a third or more of the atoms were of those elements and had at least 1 μB, three bulk moduli were 24 to 43% below the measured ones, and the rest within 18%.", "The remaining notes are on the crystal's structure and ground state.", "r²SCAN can give a metal moments that are too large, or that the real one lacks, and can choose the wrong order.", "r²SCAN's large moments on Mn made several metals' volumes over 5% too large in our tests."], "caution": "The crystal's structure or ground state is in some doubt; see the notes after the results.", "structure": {"cell": {"a": 4, "c": 7.788}, "sites": [["Mn", "1a", 0, 0, 0], ["Mn", "1b", 0, 0, 0.5], ["Mn", "1c", 0.5, 0.5, 0], ["Mn", "4i", 0, 0.5, 0.2561], ["Ga", "1d", 0.5, 0.5, 0.5], ["N", "2g", 0, 0, 0.2521]], "relaxed_in": "r²SCAN", "starting_structure": "a calculated one, made by putting other elements into a structure from the Materials Project or the Crystallography Open Database and relaxing it with the learned potential PET-OMat"}, "values": {"log_moment_slope_with_log_volume": 0.72, "hydrostatic_bulk_modulus_GPa": 121}, "ground_state": {"method": "r²SCAN", "program": "dft", "energy_above_hull_meV_per_atom": 3, "magnetic_order": "ferrimagnetic", "kind_of_order_is_decided_in_this_method": false}, "notes_on_the_results": {"notes": ["With 2% less and more volume (steps of 0.02 in ln V), and the shape and atoms relaxed, in the same magnetic order, the pressure changes by +2.57 and −2.28 GPa, which is a bulk modulus of 121 GPa. Each 1% of volume changes a by 0.34% and c by 0.31%.", "The integral of the spin density's size, which is 2.62 μB per atom, changes by −1.43% when squeezed and by +1.44% when stretched, so d ln m/d ln V is 0.72. The net moment changes by −0.020 and +0.040 μB per formula unit.", "The remaining notes are on the crystal's structure and ground state.", "The magnetic order is undecided, since the lowest states are too close to rank with confidence."]}, "run_times": {"this_property": ["r²SCAN relaxation in a fixed cell, 5 runs (10 atoms, 810 k-points, spin-polarised): from 34 s to 40 s (both of those: 3 steps) on 16 vCPUs (Intel Xeon), summing to 3.1 min."]}}